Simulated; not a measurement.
{"formula": "CuH8C10O4F6", "space_group": "P-1", "property": "magnetic ground state among collinear orders", "method": {"name": "r²SCAN+rVV10", "program": "dft", "known_error": "On insulators without a U in our tests, it told rightly whether a magnet has a net moment or is an antiferromagnet in 124 of 135, missed measured ordered moments by 0.4 μB on average, and gave an order to 9 of 22 that really have none. Its competing phases and elements may have used any of our builds. Put on one zero, their energies agreed within 0.13 meV per atom in nine of ten, but about one magnetic run in fifty ended in another state."}, "notes": ["The moments are spins alone, and a site's is that within a sphere whose radius is about 0.4 of its atom's shortest bond.", "A label such as O1 counts that element's sites, in the structure's order.", "r²SCAN binds monovalent Cu in oxides too weakly against divalent Cu and the metal, by about 0.1 eV for each Cu atom in our test against measurement. So it makes Cu₂O unstable against CuO and Cu, though the real one is stable.", "Without a U, the gap in r²SCAN+rVV10 of a compound with moments on an open d shell can be several times too narrow."], "caution": "Some of these results are doubtful; see the notes after them.", "values": {"magnetic_order": "ferromagnetic", "kind_of_order_is_decided_in_this_method": false, "net_moment_μB_per_formula_unit": 1.0, "magnetisation_T": 0.04, "site_moments_μB": {"Cu": 0.65, "O1": 0.06, "O2": 0.06}, "list_of_orders": [{"order": "spins opposed in all of the Cu–Cu pairs at 4.58 Å, none at 7.90 Å and all at 8.49 Å", "energy_meV_per_magnetic_atom": -0.1}, {"order": "spins opposed in all of the Cu–Cu pairs at 4.58 Å, none at 7.90 Å and none at 8.49 Å", "energy_meV_per_magnetic_atom": -0.1}, {"order": "spins opposed in all of the Cu–Cu pairs at 4.58 Å, all at 7.90 Å and all at 8.49 Å", "energy_meV_per_magnetic_atom": -0.1}, {"order": "spins opposed in all of the Cu–Cu pairs at 4.58 Å, all at 7.90 Å and none at 8.49 Å", "energy_meV_per_magnetic_atom": 0.0}, {"order": "parallel spins", "energy_meV_per_magnetic_atom": 0}]}, "structure": {"cell": {"a": 4.582, "b": 7.909, "c": 8.485, "alpha": 92.3, "beta": 100.39, "gamma": 106.97}, "sites": [["Cu", "1a", 0, 0, 0], ["H", "2i", 0.2339, 0.067, 0.6567], ["H", "2i", 0.2518, 0.5161, 0.1056], ["H", "2i", 0.3552, 0.3651, 0.8969], ["H", "2i", 0.5272, 0.6057, 0.2886], ["C", "2i", 0.2555, 0.7323, 0.6265], ["C", "2i", 0.3774, 0.7982, 0.1536], ["C", "2i", 0.4238, 0.0507, 0.7441], ["C", "2i", 0.4508, 0.627, 0.164], ["C", "2i", 0.473, 0.8866, 0.747], ["O", "2i", 0.1411, 0.7998, 0.0505], ["O", "2i", 0.3191, 0.1597, 0.161], ["F", "2i", 0.0578, 0.783, 0.5151], ["F", "2i", 0.0854, 0.6062, 0.702], ["F", "2i", 0.4225, 0.6571, 0.5479]], "relaxed_in": "r²SCAN+rVV10", "starting_structure": "a measured one from the Crystallography Open Database"}, "ground_state": {"method": "r²SCAN+rVV10", "program": "dft", "energy_above_hull_meV_per_atom": 260}, "notes_on_the_results": {"notes": ["By their coarse meshes of k-points, the list's energies can be several meV off.", "The lowest orders that were compared lie within 1 meV per magnetic atom of each other, so in this method the crystal would order only below about 10 K, if at all, unless other pairs of spins couple more strongly.", "Its volume ends 8% smaller than in the measured structure from which it began. The calculation leaves out thermal and zero-point expansion.", "The magnetic order is undecided, since the lowest states are too close to rank with confidence. One of them has opposed spins and no net moment, and the values are for another.", "No state is clearly lower than this one, of those found from nine collinear starts. The list's distances and energies, per Cu, are from rougher runs with fewer k-points, on the structure relaxed from parallel spins. With the full k-points, and relaxed only where that promised a gain, the best other state lies 0.1 meV per Cu lower. That is so slight that parallel spins are shown by convention. The list leaves out further states, from 0.0 up."]}}